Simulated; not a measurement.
{"formula": "C28H20Fe2N4O20Sr", "space_group": "P-1", "property": "band gap", "method": {"name": "HSE06, without phonons or spin–orbit coupling", "program": "dft", "known_error": "In our tests on 44 magnetic insulators of 3d metals, HSE06 missed the measured gap, mostly an edge of absorption, by 0.7 eV on average, and was usually too wide."}, "notes": ["Excitations within a partly filled d shell can absorb light far below this gap.", "Coordinates of k are in the reciprocal axes of the conventional cell.", "The remaining notes are on the crystal's structure and ground state.", "r²SCAN+rVV10 can choose the wrong magnetic order, or give one to a crystal that really has none."], "values": {"band_gap_eV": 3.5, "gap_type": "direct", "valence_top_at": "zone-boundary point k = (0.5, −0.5, 0)", "conduction_bottom_at": "zone-boundary point k = (0.5, −0.5, 0)", "least_direct_gap_eV": 3.5}, "structure": {"cell": {"a": 8.012, "b": 9.541, "c": 11.623, "alpha": 104.52, "beta": 98.14, "gamma": 112.2}, "sites": [["Sr", "1a", 0, 0, 0], ["Fe", "2i", 0.464, 0.771, 0.2284], ["C", "2i", 0.1145, 0.4184, 0.8061], ["C", "2i", 0.1994, 0.3191, 0.7668], ["C", "2i", 0.2242, 0.5765, 0.8792], ["C", "2i", 0.2668, 0.9913, 0.2718], ["C", "2i", 0.2781, 0.0188, 0.5389], ["C", "2i", 0.3012, 0.4324, 0.1012], ["C", "2i", 0.2961, 0.6308, 0.5469], ["C", "2i", 0.3053, 0.6243, 0.4273], ["C", "2i", 0.4215, 0.1241, 0.3788], ["C", "2i", 0.4186, 0.6339, 0.9081], ["C", "2i", 0.4237, 0.1382, 0.5008], ["C", "2i", 0.4322, 0.7585, 0.6445], ["C", "2i", 0.4587, 0.1931, 0.0183], ["C", "2i", 0.4936, 0.5271, 0.8666], ["O", "2i", 0.079, 0.2524, 0.4004], ["O", "2i", 0.1362, 0.8558, 0.8403], ["O", "2i", 0.1343, 0.017, 0.2296], ["O", "2i", 0.1437, 0.9038, 0.4608], ["O", "2i", 0.1848, 0.2964, 0.0363], ["O", "2i", 0.2618, 0.5507, 0.1439], ["O", "2i", 0.2843, 0.8633, 0.2269], ["O", "2i", 0.3073, 0.0467, 0.6558], ["O", "2i", 0.3722, 0.1017, 0.0697], ["O", "2i", 0.4534, 0.1481, 0.9038], ["N", "2i", 0.3844, 0.373, 0.7983], ["N", "2i", 0.441, 0.7392, 0.405], ["H", "2i", 0.036, 0.6305, 0.2166], ["H", "2i", 0.0019, 0.2002, 0.4491], ["H", "2i", 0.0736, 0.8115, 0.752], ["H", "2i", 0.1117, 0.1708, 0.3537], ["H", "2i", 0.1184, 0.1939, 0.712], ["H", "2i", 0.1611, 0.6557, 0.9126], ["H", "2i", 0.1837, 0.5353, 0.5616], ["H", "2i", 0.2024, 0.526, 0.3483], ["H", "2i", 0.2565, 0.9414, 0.8484], ["H", "2i", 0.4291, 0.7695, 0.7389]], "relaxed_in": "r²SCAN+rVV10", "starting_structure": "a measured one from the Crystallography Open Database"}, "ground_state": {"method": "r²SCAN+rVV10", "program": "dft", "energy_above_hull_meV_per_atom": 186, "band_gap_eV": 1.77, "magnetic_order": "antiferromagnetic"}, "notes_on_the_results": {"notes": ["The conduction bands are as low at the zone-boundary point k = (0.5, 0, −0.5), to within 0.01 eV."]}, "run_times": {"this_property": ["HSE06 single point with band energies (75 atoms, 12 k-points, bands at 6 k-points, spin-polarised): 1.8 min on 32 vCPUs (AMD EPYC)."]}}